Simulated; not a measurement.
{"series": "O as an interstitial at the grain boundaries of CoSi (B20)", "what_changes": "the boundary", "about": "These values are gathered from the members' own records, and the series may have further members that aren't given here. A pair of members is compared in the methods that have both. The methods disagree on it if two put it in opposite orders, each by more than any stated margin, and it's otherwise too close to tell if one is within that margin. Signs are counted likewise. A percentage is null where the mean size is within the margin. Agreement between methods doesn't show that they're right.", "quantities": [{"quantity": "segregation energy, in eV: the guest's lowest form at the boundary less its lowest in the bulk, so negative where it's bound", "methods_and_checks": ["A guest is kept to its named sort of site, in the bulk too, though it may prefer another. In our tests on 6 cases in conducting compounds, twice the area moved the lowest segregation energy by 0.03 eV on average (3% of the mean size, and at most 0.05 eV), and the change in the work of separation by 0.02 eV on average (2% of the mean size, and at most 0.03 eV). Harder searches on other potentials found a form over 0.05 eV lower, in the bulk or at the boundary, in 1 of 20 random cases, and on the faces in 1 of 20. The wider cells were of NiAl, RuAl and TiN, the searches were in those, ZrN and TaN, and neither had a silicide or an antisite. An added guest in a conducting compound has many forms. Too few measurements could be compared to pass or fail our segregation energies in conducting compounds. Against the only one, a loosely measured free energy in NiAl, r²SCAN bound the guest too strongly, by 438% of the measured size."], "members": [{"member": "(110) twin boundary"}, {"member": "Σ5 (210) twin boundary"}, {"member": "Σ3 (112) twin boundary"}, {"member": "Σ3 (111) twin boundary"}]}, {"quantity": "change in the ideal work of separation, in eV for each guest, when the boundary is parted into two free faces, with the guest in its lowest form on or just under either face", "methods_and_checks": ["A guest is kept to its named sort of site, in the bulk too, though it may prefer another. In our tests on 6 cases in conducting compounds, twice the area moved the lowest segregation energy by 0.03 eV on average (3% of the mean size, and at most 0.05 eV), and the change in the work of separation by 0.02 eV on average (2% of the mean size, and at most 0.03 eV). Harder searches on other potentials found a form over 0.05 eV lower, in the bulk or at the boundary, in 1 of 20 random cases, and on the faces in 1 of 20. The wider cells were of NiAl, RuAl and TiN, the searches were in those, ZrN and TaN, and neither had a silicide or an antisite. An added guest in a conducting compound has many forms. Too few measurements could be compared to pass or fail our changes to cohesion in conducting compounds. r²SCAN had the right sign for 0 of 2 guests that mechanical tests find to strengthen NiAl's boundaries, or for 2 of 2 with the guest left where the cut finds it. No other compound was checked."], "members": [{"member": "(110) twin boundary"}, {"member": "Σ5 (210) twin boundary"}, {"member": "Σ3 (112) twin boundary"}, {"member": "Σ3 (111) twin boundary"}]}]}